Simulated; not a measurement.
{"formula": "Ag2Au4In", "space_group": "I4/mmm", "property": "relaxed structure and formation energy", "method": {"name": "r²SCAN", "program": "dft", "known_error": "On alloys and other crystals with few anions or none in our tests, it missed measured formation enthalpies by 0.05 eV per atom and volumes by 1.5% on average. Its competing phases and elements may have used any of our builds. Put on one zero, their energies agreed within 0.13 meV per atom in nine of ten, but about one magnetic run in fifty ended in another state."}, "notes": ["A learned potential took the relaxation's first steps, and DFT finished it. No distortion of lower symmetry was looked for, except any that an order of spins or orbitals brings, so the crystal may be unstable against one.", "The values with spin–orbit coupling rest on a further run, with no atom moved. All the others leave it out.", "The hull is built from a list of measured and predicted phases of these elements, in the same method. Most of those were relaxed by a learned potential and then loosely by DFT, which in a few left the potential's cell as it was.", "In our tests the cohesive energies of 22 transition metals missed by 0.4 eV per atom on average, and a compound carries its elements' errors in proportion.", "The states at the Fermi level are averaged over about 0.1 eV.", "The formation energy is relative to fcc Ag, fcc Au and tetragonal In.", "Our list of phases has no other structure of this formula, so none was compared."], "structure": {"cell": {"a": 6.9, "c": 5.635}, "sites": [["Ag", "4d", 0, 0.5, 0.25], ["Au", "8h", 0.2929, 0.2929, 0], ["In", "2a", 0, 0, 0]], "relaxed_in": "r²SCAN", "before_relaxation": {"source": "a calculated one from the Alexandria database", "space_group": "C2/m", "cell": {"a": 5.692, "b": 9.872, "c": 5.648, "beta": 119.23}, "sites": [["Ag", "4g", 0, 0.249, 0], ["Au", "4h", 0, 0.2945, 0.5], ["Au", "4i", 0.2944, 0, 0.0877], ["In", "2c", 0, 0, 0.5]]}}, "values": {"formation_energy_eV_per_atom": -0.048, "energy_above_hull_meV_per_atom": 83, "cohesive_energy_eV_per_atom": 3.17, "band_gap_eV": 0.0, "states_at_fermi_level_per_eV_per_atom": 0.29, "unenhanced_sommerfeld_coefficient_mJ_per_K2_per_mol_of_atoms": 0.68, "density_g_per_cm3": 13.85, "volume_Å3_per_atom": 19.16, "magnetic_order": "none", "formation_energy_with_spin_orbit_eV_per_atom": -0.041, "band_gap_with_spin_orbit_eV": 0.0, "states_at_fermi_level_with_spin_orbit_per_eV_per_atom": 0.3, "dimensions_of_bonding": 3, "is_polar": false, "nearest_neighbours_Å": {"Ag–Ag": 2.82, "Ag–Au": 2.85, "Au–In": 2.86}, "neighbours": {"Ag": "2 Ag at 2.82 Å and 8 Au at 2.85 Å", "Au": "4 Ag at 2.85 Å, 4 Au (2 at 2.86 and 2 at 2.94 Å) and 3 In (1 at 2.86 and 2 at 3.47 Å)", "In": "12 Au (4 at 2.86 and 8 at 3.47 Å)"}, "shortest_distances_of_other_pairs_Å": {"Ag–In": 3.73}, "lowest_mixture_of_other_formulas": [{"formula": "Ag2Au3", "space_group": "P4/m", "share_of_atoms": 0.714, "formation_energy_eV_per_atom": -0.071, "structure_is_from": "OQMD"}, {"formula": "AuIn", "space_group": "Cmcm", "share_of_atoms": 0.286, "formation_energy_eV_per_atom": -0.28, "structure_is_from": "our own calculations"}], "energy_above_that_mixture_meV_per_atom": 83}, "notes_on_the_results": {"notes": ["The crystal's relaxation began in space group C2/m with 7 atoms in the primitive cell, and ended within 0.03 Å of the higher symmetry of space group I4/mmm.", "No lower state came from starting with parallel spins."]}, "run_times": {"relaxation_and_ground_state": ["The learned potential PET-MAD, first guess at the structure, which DFT may not use (7 atoms): 14 s on 4 vCPUs (Intel Xeon).", "r²SCAN single point, 4 runs (7 atoms): from 7 s (4×4×4 k-mesh, spin-polarised) to 22 s (240 k-points, spin-polarised, light settings) on 4 vCPUs (AMD EPYC), summing to 60 s.", "r²SCAN relaxation, 2 runs (7 atoms): 14 s (7×7×7 k-mesh, 6 steps) and 17 s (9×9×9 k-mesh, 5 steps) on 16 vCPUs (AMD EPYC).", "r²SCAN single point with band energies (7 atoms, 7×7×7 k-mesh, bands at 438 k-points): 8 s on 16 vCPUs (AMD EPYC).", "r²SCAN single point with density of states (7 atoms, 5×5×5 k-mesh, 10×10×10 k-mesh for the density of states): 10 s on 16 vCPUs (AMD EPYC).", "r²SCAN+SOC single point with density of states (7 atoms, 5×5×5 k-mesh, 10×10×10 k-mesh for the density of states): 16 s on 16 vCPUs (AMD EPYC).", "Together these used 22 vCPU-minutes."]}}